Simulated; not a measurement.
{"formula": "Ca3Ge4", "space_group": "P6_3/m", "property": "point defect", "of": {"defect": "Al on Ge's site", "site": ["Ge", "6h", 0.3697, 0.0563, 0.25]}, "method": {"name": "DD-RSH-CAM supercell at one k-point, with the atoms held where r²SCAN left them after a search in PBEsol, and corrected for its size", "program": "VASP 6.6.1, with our DFT code for the band gap and the permittivities, and pydefect 0.10.1 for the correction", "known_error": "Four deep acceptors' levels were 0.4 to 1.2 eV deeper than measured."}, "notes": ["Only the nearest neighbours are listed, so longer bonds may be left out."], "caution": "Some of these results are doubtful; see the notes after them.", "structure": {"cell": {"a": 8.711, "c": 15.166}, "sites": [["Ca", "2a", 0, 0, 0.25], ["Ca", "2b", 0, 0, 0], ["Ca", "2c", "1/3", "2/3", 0.25], ["Ca", "12i", 0.0914, 0.4252, 0.5997], ["Ge", "2d", "2/3", "1/3", 0.25], ["Ge", "4f", "1/3", "2/3", 0.0526], ["Ge", "6h", 0.3697, 0.0563, 0.25], ["Ge", "12i", 0.0897, 0.3462, 0.1049]], "relaxed_in": "r²SCAN", "starting_structure": "a calculated one from the Materials Project"}, "values": {"host_band_gap_eV": 0.59, "stable_charges": [0, -1], "transition_levels": [{"charges": "0/-1", "above_valence_band_eV": 0.36, "below_conduction_band_eV": 0.23}]}, "ground_state": {"method": "r²SCAN", "program": "our DFT code", "energy_above_hull_meV_per_atom": 13, "magnetic_order": "none"}, "notes_on_the_results": {"notes": ["Those differ slightly, which adds to the error of any difference between the runs, and can by itself fail a check.", "Charges from +1 to −1 were calculated, in a supercell of 126 atoms whose images lie 15.1 Å apart. There, at one mean-value k-point, away from Γ, VASP relaxed ten defect structures with PBEsol, and then, with r²SCAN, the best at each charge that the defect held. A relaxation stops, often at its first step in the second functional, once it is predicted to gain under 4 meV more in the first or 8 meV in the second, and that gain is counted. One that runs out of steps may have up to 50 meV left. The size correction (after Kumagai and Oba) uses a static permittivity of 26 to 30 by axis, from our DFT code's perturbation theory with r²SCAN. That functional gives this crystal a direct gap of only 0.53 eV, so the permittivity is a rough one, from a coarse k-mesh that avoids the points of high symmetry. Of three sites it is on the one that is lowest at a charge of −1, by 0.27 and 0.48 eV in PBEsol. Its other charges were started only there, and on another site its levels may differ. Of the four sites that Ge has, only three were calculated.", "VASP then ran DD-RSH-CAM on three of the defect's structures and on the perfect cell, with the atoms held. Those are the states that were stable in r²SCAN or might become so, and the hybrid hasn't tested any other charge. The valence-band top is the perfect cell's highest level, moved by r²SCAN's step from its k-point to the true top, and the gap of 0.6 eV is DD-RSH-CAM's by our DFT code. DD-RSH-CAM's share of exact exchange falls from 100% at short range to 5% at long range, which is the inverse of the crystal's electronic permittivity, and is half way between at 0.4 Å.", "A carrier is widely spread in the hybrid. In so small a cell its exchange with itself and the size correction then make its level too deep, so that isn't settled.", "A charge of +1 isn't counted, since its last carriers are probably the band's own, which only so small a cell holds near the defect.", "As the Fermi level rises through the gap, the defect's charge seems to go from +1 to 0, then −1. (+1/0) isn't settled, and came out 0.11 eV above the valence-band top and 0.48 eV below the conduction-band bottom. (0/−1) lies 0.36 eV above the valence-band top and 0.23 eV below the conduction-band bottom.", "Counting from the valence-band top, the study from r²SCAN's energies, in HSE06's gap of 0.7 eV, has (0/−1) at 0.42 eV. That puts (0/−1) 0.28 eV below HSE06's conduction-band bottom.", "At a charge of −1, it has 3 Ge at 2.47 Å and 1 Ca at 3.07 Å, where Ge had 3 Ge at 2.49 Å and 1 Ca at 3.01 Å. At a charge of 0, with one unpaired electron and 35% of the atoms' spin on one Al and two Ge, it has 3 Ge at 2.46 to 2.49 Å and 1 Ca at 3.16 Å, where Ge had 3 Ge at 2.49 Å and 1 Ca at 3.01 Å. At a charge of +1, it has 3 Ge at 2.45 to 2.49 Å, where Ge had 3 Ge at 2.49 Å and 1 Ca at 3.01 Å (of which 1 Ca is now 3.23 Å away).", "At a charge of +1 a carrier has a wide orbital, which in so small a cell gains up to 0.06 eV too much by exchange with itself, so it may be bound that much less.", "The remaining notes are on the crystal's structure and ground state.", "Learned potentials relaxed some other structures of this formula and put them higher, and DFT didn't calculate them, so one may still be lower.", "In r²SCAN, a gap as narrow as this crystal's is often half the real one, or less."]}, "run_times": {"this_property": ["Our DFT code, r²SCAN DFPT permittivity and Born charges with their ground state (42 atoms, 75 k-points, 196-point k-mesh for the density and further k-points of its own for the field's response): 29 min on 16 vCPUs (Intel Xeon).", "Our DFT code, RPA@r²SCAN dielectric matrix at one q-point with its ground state (42 atoms, 1 k-point, 4,158 empty bands, 100 eV screening cutoff): 2.9 min on 16 vCPUs (AMD EPYC).", "Our DFT code, DD-RSH-CAM single point (42 atoms, 2×2×2 k-mesh): 4.2 min on 32 vCPUs (Intel Xeon).", "Our DFT code, DD-RSH-CAM's screened stand-in single point with band energies (42 atoms, 2×2×2 k-mesh, bands at 3 k-points): 6.5 min on 32 vCPUs (Intel Xeon).", "Our DFT code, r²SCAN single point (42 atoms, 18 k-points): 36 s on 4 vCPUs (Intel Xeon).", "Our DFT code, HSE06 single point with band energies (42 atoms, 2×2×2 k-mesh, bands at 3 k-points): 6.2 min on 32 vCPUs (Intel Xeon).", "Our DFT code, r²SCAN single point with band energies (42 atoms, 32 k-points, bands at 4 k-points): 17 s on 16 vCPUs (AMD EPYC).", "Our DFT code, r²SCAN DFPT permittivity and Born charges with their ground state (42 atoms, 18 k-points): 22 min on 16 vCPUs (AMD EPYC).", "Our DFT code, r²SCAN DFPT Γ-point phonons with their ground state (42 atoms, 18 k-points): 5.1 h on 16 vCPUs (AMD EPYC).", "pydefect, finite-size charge corrections, 12 runs: 2 to 4 s each on 4 vCPUs, summing to 36 s.", "Its runs, timed or not, include those on the perfect crystal, and the semilocal search for the defect's structures."]}}